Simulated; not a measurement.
{"formula": "Tl6Ge2O7", "space_group": "P-3", "property": "elastic stiffness", "method": {"name": "r²SCAN, from the stresses under small strains with the atoms relaxed, at 0 K", "program": "dft", "known_error": "In our tests of r²SCAN on semiconductors and insulators without moments, the bulk modulus was typically 6% from the measured one (167 crystals), and the shear modulus 4%, mostly too high (57)."}, "notes": ["The values leave out spin–orbit coupling.", "The remaining notes are on the crystal's structure and ground state.", "The gap in r²SCAN is typically 20 to 30% too narrow, by our tests.", "With spin–orbit coupling a gap in r²SCAN is usually too narrow, so it needn't be nearer the real one than the gap without."], "caution": "Some of these results are doubtful; see the notes after them.", "values": {"bulk_modulus_GPa": null, "shear_modulus_GPa": null, "young_modulus_GPa": null, "poisson_ratio": null, "elastically_stable": null, "elastic_constants_GPa": null, "density_g_per_cm3": 7.04}, "structure": {"cell": {"a": 9.958, "c": 8.15}, "sites": [["Tl", "6g", 0.0426, 0.3542, 0.1204], ["Tl", "6g", 0.0397, 0.3602, 0.6323], ["Ge", "2d", "1/3", "2/3", 0.4043], ["Ge", "2d", "1/3", "2/3", 0.8424], ["O", "2d", "1/3", "2/3", 0.6232], ["O", "6g", 0.1393, 0.5438, 0.8943], ["O", "6g", 0.1396, 0.5424, 0.3513]], "relaxed_in": "r²SCAN", "starting_structure": "a calculated one from the Materials Cloud three-dimensional crystals database, as copied in the data set Massive Atomic Diversity"}, "ground_state": {"method": "r²SCAN", "program": "dft", "energy_above_hull_meV_per_atom": 0, "magnetic_order": "none"}, "notes_on_the_results": {"notes": ["A strain of about 1% moves atoms by up to 0.37 Å, too far for the stresses to be taken as linear in it, so there are no reliable elastic constants. The crystal is very soft along that motion, or unstable. Atoms of the site O1, counting that element's sites in the structure's order, move furthest, one of them roughly along b, under the strain ε₃ = −1%, ε₄ = −1.5% (x along a and y in the plane of a and b).", "A linear fit to the stresses all the same gives, in GPa, C₁₁ = 12.0, C₁₂ = 24.0, C₁₃ = 13.0, C₃₃ = 34.9, C₄₄ = 5.6, C₁₄ = 8.7, C₁₅ = −7.3 (atoms relaxed under strains of about 1%, x along a and y in the plane of a and b). By those the crystal would be mechanically unstable, but such a fit can't show that it is. These numbers may be far off, and don't count as results.", "The remaining notes are on the crystal's structure and ground state.", "The ground state's band edges weren't searched for again with spin–orbit coupling, so its gap with that may be too wide."]}, "run_times": {"this_property": ["r²SCAN relaxation in a fixed cell for the elastic constants, 4 runs (30 atoms, 36 k-points): from 59 s (8 steps) to 85 s (9 steps) on 16 vCPUs (AMD EPYC), summing to 4.8 min."]}}